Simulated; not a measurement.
{"property": "cleavage", "host": "Os", "host_structure": "hcp", "plane": "(1 0 -1 0)", "series": ["The cleavage of hcp Os", "The cleavage of hcp crystals on (1 0 -1 0)"], "definition": "The work of separation is the energy to part the crystal at a cut, per unit area, and so is the sum of the two new faces' energies. The rigid one moves the two sides apart with no atom relaxed, and the traction is its slope with the opening. The cut is the one with the lowest relaxed work that was found in the plane's own cell, and the lowest work also counts any wider cell that was searched. Griffith's toughness is the stress intensity at which a sharp mode-I crack on this plane releases the lowest work, by anisotropic elasticity in plane strain. It is given as a range over the directions of the crack's front. It leaves out lattice trapping and plastic flow, so a ductile metal's real toughness is far higher. The z axis is the plane's normal, so a slab's upper face is (1 0 -1 0).", "method": "r²SCAN in VASP 6.6.1 (a patched build), on 14 atoms that are 16.6 Å thick, in a cell of 2.74 × 4.32 Å, with about 12.5 Å of vacuum once they're apart. The learned potential PET-MAD ranked 3 cuts of the plane's own cell, and searched the lowest for other forms, in 36 relaxations from shakes and bursts of heat. It searched 3 doubled cells and the 2×2 one likewise, for reconstructions and stepped cuts, in 558 more. r²SCAN then relaxed the starts that are listed, and every value and structure here is DFT's. No atom was added or removed, and a reconstruction of a longer period would be missed. Proposed forms in which a layer peels off, or a whole dense plane of a clean face slides onto other sites, were left out, since in a metastable crystal they begin another phase. The slab's middle, with 4 of its atoms, was held as in the crystal. The rest was relaxed on 96 k-points, and the energy is on 242 k-points, with Methfessel–Paxton smearing of 0.16 eV and, where its faces differ, a dipole correction. A relaxation had that only if the slab has a gap and its two vacuum levels differ by over 1 eV. The closed cell has the same points in the plane, and its cut was opened by lengthening its third vector, with fewer points along that as it opens, which can move the curve's tail by up to 3% of the work. All values are from plane waves to 600 eV and the PAW dataset Os_sv_GW. Stresses were corrected for the basis's Pulay stress. Moments, parallel on each face, were tried on any d elements among the atoms that lose bonds. A magnetic state is given if it's over 4 meV lower, so where moments are just setting in, a traction can be too high by a few per cent of the peak. PBEsol, RPBE and r²SCAN+rVV10 repeated the key energies, and the traction at r²SCAN's peak, as single points on its structures, strained to their own lattices, but for r²SCAN+rVV10, which is on r²SCAN's. The other functionals had the starting moments of r²SCAN's magnetic states, and tried no others. Bader's charges are from critic2. Neighbours are listed out to 3.26 Å, or to 1.22 times the nearest one's distance if that is more, and gaps are those on the k-mesh. There is no spin–orbit coupling, zero-point motion or temperature.", "known_errors": "The main method missed its check against published measurements, most of them taken from abstracts or at second hand: Griffith's toughness was off by 64% (1.3 MPa√m) at the median of 12 measured planes of metallic crystals, and too low in 9, as plastic flow adds to the real one, and the order was right in 60% of the pairs whose measurements differ by over 30%. The plane of lowest toughness was one that is seen to cleave most readily in 36 of 47 crystals. In a sample of planes, a finer k-mesh or a thicker slab moved the work by under 1%, but by 3% where a face reconstructs deeply. Single points in a second code, our DFT code, on the same structures gave most works within 2%, and all within about 4%. With dispersion a slab still attracts its images: twice the vacuum raised such functionals' works by up to 0.013 J/m², which is 3% of a layered crystal's. A harder search of the wider cells was then added wherever a wider form competes, except in metallic elements, but such a plane may have a still lower one. The traction is that of the cut of the lowest rigid work, and on the learned potential another cut's peak is over 10% lower in 4% of planes.", "doubts": ["Some of these results are doubtful; see the notes after them."], "rigid_work_of_separation_J_per_m2": {"r2SCAN": 7.67, "PBEsol": 8.0, "RPBE": 6.67, "r2SCAN+rVV10": 8.56}, "relaxed_work_of_separation_J_per_m2": {"r2SCAN": 7.34, "PBEsol": 7.73, "RPBE": 6.41, "r2SCAN+rVV10": 8.22}, "agreement_on_the_lowest_work": "The methods span 1.81 J/m², or 24% of their mean size.", "peak_traction_GPa": {"r2SCAN": 55.5, "PBEsol": 57.4, "RPBE": 49.8, "r2SCAN+rVV10": 58.0}, "agreement_on_the_traction": "The methods span 8.2 GPa, or 15% of their mean size.", "opening_at_the_peak_r2SCAN_ang": 0.56, "Griffith_toughness_r2SCAN_MPa_sqrt_m": [2.3, 2.31], "stiffness_along_the_normal_r2SCAN_GPa": 790, "cut": {"bonds_broken_in_the_cell": "2 Os–Os of 2.68 Å, 4 Os–Os of 2.74 Å", "outermost_atoms": "1 Os on both faces", "gap_between_its_atomic_planes_ang": 1.58, "bonds_broken_per_nm2": 50.8, "rigid_work_per_broken_bond_r2SCAN_eV": 0.94}, "perfect_crystal_r2SCAN": {"space_group": "P6_3/mmc (194)", "conventional_cell_to_which_the_indices_refer": {"a_ang": 2.738, "c_ang": 4.316, "gamma": 120.0}, "atoms": [{"element": "Os", "neighbours_ang": "6 Os at 2.675, 6 Os at 2.738", "bader_charge_e": 0.0}]}, "rigid_opening_r2SCAN": {"columns": ["opening_ang", "energy_J_per_m2", "traction_GPa"], "rows": ["0 | 0.0 | -0.01", "0.15 | 0.25 | 30.5", "0.3 | 0.846 | 47.1", "0.45 | 1.616 | 54.2", "0.56 | 2.222 | 55.5", "0.6 | 2.443 | 55.3", "0.8 | 3.512 | 50.7", "1.05 | 4.662 | 40.9", "1.4 | 5.848 | 27.4", "1.9 | 6.818 | 12.9", "2.6 | 7.367 | 4.4", "3.6 | 7.6 | 1.06", "apart | 7.67 | –"]}, "starts_on_the_coarser_mesh_r2SCAN": [{"start": "the rigid cut", "work_J_per_m2": 7.4}, {"start": "a trial of moments", "work_J_per_m2": 7.34, "ended": "as the one given"}, {"start": "a shake of the best", "work_J_per_m2": 7.34}], "relaxed_slab_r2SCAN": {"work_function_eV": 5.06, "moment_muB_per_cell": 0.93, "outermost_atoms_of_either_face": [{"element": "Os", "depth_ang": 0.0, "moved_outwards_ang": -0.12, "moved_sideways_ang": 0.0, "neighbours_ang": "2 Os at 2.623, 4 Os at 2.639, 2 Os at 2.738", "bader_charge_e": -0.08, "moment_muB": 0.46}, {"element": "Os", "depth_ang": 0.66, "moved_outwards_ang": 0.01, "moved_sideways_ang": 0.0, "neighbours_ang": "4 Os at 2.639, 2 Os at 2.675, 2 Os at 2.726, 2 Os at 2.738", "bader_charge_e": -0.03, "moment_muB": -0.07}, {"element": "Os", "depth_ang": 2.24, "moved_outwards_ang": 0.01, "moved_sideways_ang": 0.0, "neighbours_ang": "2 Os at 2.623, 6 Os at 2.673, 2 Os at 2.738, 2 Os at 2.750", "bader_charge_e": 0.08, "moment_muB": 0.04}], "structure": {"cell_ang": [[2.738, 0.0, 0.0], [0.0, 4.316, 0.0], [0.0, 0.0, 27.5]], "atoms_ang": ["Os 0.000 -1.079 6.374", "Os 1.369 -3.237 7.032", "Os 1.369 -1.079 8.612", "Os 2.738 -3.237 9.390", "Os 2.738 -1.079 10.996", "Os 4.107 -3.237 11.783", "Os 4.107 -1.079 13.364", "Os 5.476 -3.237 14.154", "Os 5.476 -1.079 15.735", "Os 6.845 -3.237 16.522", "Os 6.845 -1.079 18.129", "Os 8.214 -3.237 18.907", "Os 8.214 -1.079 20.486", "Os 9.583 -3.237 21.144"]}}, "notes_on_the_results": {"doubts": ["From either of two starts, a single point for PBEsol's value kept under half the moments of the state that it repeats, so it may be another magnetic state's.", "From either of two starts, a single point for RPBE's value kept under half the moments of the state that it repeats, so it may be another magnetic state's.", "r²SCAN gave the host's atoms at the faces moments of up to 0.46 μB, though the crystal isn't a magnet. It tends to overstate metals' magnetism."]}, "run_times": ["r²SCAN relaxation of the crystal, in VASP (2 atoms): 495 s on 16 vCPUs (AMD EPYC).", "a search of cuts and their faces on the learned potential PET-MAD (14 atoms): 97 s on 16 vCPUs (AMD EPYC).", "r²SCAN relaxation of a slab, in VASP, 2 runs (14 atoms): 1,115 to 1,763 s each on 16 vCPUs (AMD EPYC, Intel Xeon).", "r²SCAN relaxation of a slab, from a shake, in VASP (14 atoms): 5,218 s on 16 vCPUs (AMD EPYC).", "r²SCAN single point of the closed cell, in VASP (14 atoms): 1,326 s on 16 vCPUs (AMD EPYC).", "r²SCAN single point of a slab, in VASP, 2 runs (14 atoms): 2,807 to 2,838 s each on 16 vCPUs (AMD EPYC).", "r²SCAN single point of a partly opened cut, in VASP, 11 runs (14 atoms): 991 to 1,907 s each on 16 vCPUs (AMD EPYC).", "PBEsol relaxation of the crystal, in VASP (2 atoms): 101 s on 16 vCPUs (AMD EPYC).", "PBEsol single point of the closed cell, in VASP (14 atoms): 336 s on 16 vCPUs (Intel Xeon).", "PBEsol single point of a slab, in VASP, 3 runs (14 atoms): 450 to 1,864 s each on 16 vCPUs (AMD EPYC).", "PBEsol single point of a partly opened cut, in VASP (14 atoms): 735 s on 16 vCPUs (AMD EPYC).", "RPBE relaxation of the crystal, in VASP (2 atoms): 75 s on 16 vCPUs (AMD EPYC).", "RPBE single point of the closed cell, in VASP (14 atoms): 519 s on 16 vCPUs (AMD EPYC).", "RPBE single point of a slab, in VASP, 3 runs (14 atoms): 454 to 1,561 s each on 16 vCPUs (AMD EPYC).", "RPBE single point of a partly opened cut, in VASP (14 atoms): 676 s on 16 vCPUs (AMD EPYC).", "r²SCAN+rVV10 single point of the closed cell, in VASP (14 atoms): 584 s on 16 vCPUs (AMD EPYC).", "r²SCAN+rVV10 single point of a slab, in VASP, 2 runs (14 atoms): 1,421 to 3,109 s each on 16 vCPUs (AMD EPYC).", "r²SCAN+rVV10 single point of a partly opened cut, in VASP (14 atoms): 1,025 s on 16 vCPUs (AMD EPYC).", "a search of faces in a wider cell on the learned potential PET-MAD, 4 runs (28 to 56 atoms): 311 to 1,297 s each on 16 vCPUs (AMD EPYC).", "r²SCAN phonons and stiffness of the unstrained crystal, in VASP (36 atoms): 4,980 s on 32 vCPUs (Intel Xeon)."]}